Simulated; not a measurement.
{"step": "HCOOH* → COOH* + H*", "covered_by": "F*, 12 in the cell, or 11.8 a nm²", "face": "Ru(0001)", "about": "Part of a network of reactions for the thermal atomic layer deposition of Ru on itself. The slab was cut from the crystal at rev-vdW-DF2's lattice (a = 2.711, c = 4.276 Å), and is 6.4 Å thick, with its lowest 50% of atoms held. In rev-vdW-DF2's tests of this slab with Cl, CO and an adatom, a finer k-mesh than the energies' moved an energy of adsorption by up to 0.01 eV (0.5%), a wider cell (where the site was the same) by 0.01 eV (0.6%), and more held layers by 0.07 eV (3.3%), where the percentages are of those energies' mean size.", "method": "Plane-wave PAW DFT in our DFT code. rev-vdW-DF2 made the structures and vibrations, from starts that learned potentials proposed, and r²SCAN+rVV10, optB88-vdW and RPBE are single points on those structures. optB88-vdW is close kin to rev-vdW-DF2, so their agreement shows little. RPBE has no dispersion, so it binds large fragments too weakly, to the slab and to each other. A star marks what is adsorbed. Energies are electronic, with no zero-point energy unless they say so. PET-MAD ran with D3 dispersion. The slab is Ru64, with its lowest 32 atoms held, in a cell of 1.02 nm² by 25 Å, with a dipole correction. Its k-mesh is 2×2 shifted for structures and 3×3 shifted for energies, which are extrapolated from a Gaussian smearing of 0.2 eV. Each energy had a search for lower electronic states. rev-vdW-DF2's also tested for a magnet, and the other methods have spin only where it found one. In a bond or a structure the slab's atoms are marked (s) and the layer's (l), and z is from the slab's highest atom under the layer alone. Atoms count as bonded within 1.22 times the sum of their covalent radii plus 0.1 Å, and hollows of different stacking aren't told apart. Wavenumbers are with the slab held still, so by the reduced mass the stretch of a bond to one of its atoms is too low, by up to about half where that atom is much the lighter. The layer is held still too, so the stretch of a heavy atom's bond to one of its light atoms can be several times too low. The layer's copies are spectators, and whatever the equation names is added to them. Every structure has that same count, which stay whole on the slab but are arranged anew, and its energy is taken against the layer alone, as its own search arranged it, which needn't be the lowest way. What is added can squeeze the spectators into the rest of a small cell, which can cost more than on a wide face at this coverage. Only a metal atom that is added, bare or in a complex, may bond to spectators, and not if one of its ligands is their like. Any other bond to one counts as another species, and so as another step. Whether such a layer would form, or last at a process's temperature, isn't tested here. Each reactant and product is at its lowest found, in a cell of its own with the whole layer.", "the_layer_alone_in_rev-vdW-DF2": {"copies_by_their_bonds": {"F to 3 Ru": 8, "F to 1 Ru": 4}}, "search": "The learned potential PET-MAD began 18 scans and 40 guesses with the bonds half made, tried tops in 96 further arrangements of the spectators, and refined the lowest. DFT tried 3 of its lowest paths, and a lower one may exist. Moves between sites, of the spectators too, are taken to be faster than the step.", "known_errors": ["Against 15 barriers of small molecules on Ru, Rh, Ir and NiAl, derived from measurements (three are those of functionals that match molecular beams, one of them RPBE), the mean absolute error was 0.41 eV (46% of the mean size) in rev-vdW-DF2, 0.50 (55%) in r²SCAN+rVV10, 0.35 (39%) in optB88-vdW and 0.16 (18%) in RPBE. On average rev-vdW-DF2 put the 7 from the gas 0.56 eV (77%) too low, the 5 splittings on the surface 0.29 eV (31%) too low and the 3 recombinations 0.28 eV (22%) too high. In rev-vdW-DF2, 29 differences between them of over 0.2 eV (0.87 on average) were 58% off, and 86% had the right sign. So rev-vdW-DF2 missed our pass mark (0.2 eV and 25%, with differences under 50% off and 85% right in sign). RPBE met it. Trends between faces are barely tested. No measured case had a halogen, a precursor or a large ligand, or was on Mo or a silicide.", "That check is of clean faces. Among spectators only two values were checked, water's binding among O on Ru and CO's barrier to burning among O on Rh (with 0.44 of a layer, against the measured 0.5), and the mean absolute error was 0.18 eV (20% of the mean size) in rev-vdW-DF2, 0.33 (37%) in r²SCAN+rVV10, 0.18 (21%) in optB88-vdW and 0.27 (30%) in RPBE. These are too few for a pass.", "A lower arrangement may exist. A fragment that is no step's reactant has seldom had such a start.", "Of 161 random states and tops on covered faces, a search twice as long from another seed found one lower by over 0.1 eV for 29 (18%), by 1.12 eV at most, and only a higher one for 25. It found one for 1 of the 2 that had none.", "In 14 random cases with no spin in the narrower cells, VASP's r²SCAN+rVV10 gave the saddles' heights over their two ends within 0.008 eV of this program's on average (1.0% of their mean size), and 0.04 eV at worst."], "outcome": "The top is a saddle that was converged on DFT's forces, with a negative curvature along its mode. DFT relaxations from its two sides gave the structures before and after it. Those could stop at 0.05 eV/Å, so either may be a shelf and no true minimum.", "top_above_the_reactants_eV": {"covered": {"rev-vdW-DF2": 1.55, "r²SCAN+rVV10": 1.47, "optB88-vdW": 1.72, "RPBE": 1.94, "range": "0.47 eV, 28% of their mean size (0.25 eV without RPBE)"}, "clean": {"rev-vdW-DF2": 0.22, "r²SCAN+rVV10": 0.06, "optB88-vdW": 0.34, "RPBE": 0.55}}, "top_above_the_free_molecule_eV": {"covered": {"rev-vdW-DF2": 0.2, "r²SCAN+rVV10": 0.0, "optB88-vdW": 0.31, "RPBE": 1.45, "range": "1.45 eV, 296% of their mean size (0.31 eV without RPBE)", "signs": "too near zero to tell"}, "clean": {"rev-vdW-DF2": -0.62, "r²SCAN+rVV10": -0.96, "optB88-vdW": -0.52, "RPBE": 0.36}}, "top_above_the_products_eV": {"covered": {"rev-vdW-DF2": 0.55, "r²SCAN+rVV10": 0.29, "optB88-vdW": 0.52, "RPBE": 0.63, "range": "0.34 eV, 68% of their mean size (0.26 eV without RPBE)"}, "clean": {"rev-vdW-DF2": 0.96, "r²SCAN+rVV10": 0.91, "optB88-vdW": 0.98, "RPBE": 1.09}}, "reaction_energy_eV": {"covered": {"rev-vdW-DF2": 1.0, "r²SCAN+rVV10": 1.18, "optB88-vdW": 1.2, "RPBE": 1.31, "range": "0.31 eV, 26% of their mean size (0.20 eV without RPBE)", "signs": "agree"}, "clean": {"rev-vdW-DF2": -0.73, "r²SCAN+rVV10": -0.86, "optB88-vdW": -0.64, "RPBE": -0.55}}, "rise_of_the_top_from_the_clean_face_eV": {"rev-vdW-DF2": 0.82, "r²SCAN+rVV10": 0.96, "optB88-vdW": 0.83, "RPBE": 1.09, "range": "0.27 eV, 29% of their mean size (0.14 eV without RPBE)", "signs": "agree"}, "rates": {"about": "By transition-state theory, at kT/h over the highest in free energy of the top and the two sides, with no tunnelling, diffusion or count of equivalent paths. Where two fragments meet, a constant is per site, and is to be multiplied by both coverages. The adsorbate's atoms vibrate harmonically on a rigid slab, with imaginary modes and those under 50 cm⁻¹ raised to that, which understates the entropy of what is loosely bound. They leave out the layer's own vibrations and the entropy of its arrangements.", "°C": [200, 300, 400], "forward": {"rev-vdW-DF2_zero_point_change_to_the_top_eV": -0.14, "rev-vdW-DF2_prefactor_over_the_top_at_300_°C_per_s": "9.0e+11", "log10_rate_constant_per_s": {"rev-vdW-DF2": [-3.1, -0.4, 1.4], "r²SCAN+rVV10": [-2.2, 0.2, 2.0], "optB88-vdW": [-4.9, -1.9, 0.2], "RPBE": [-7.2, -3.9, -1.5], "range": [5.0, 4.1, 3.5], "range_without_RPBE": [2.7, 2.1, 1.8]}}, "backward": {"rev-vdW-DF2_zero_point_change_to_the_top_eV": -0.02, "rev-vdW-DF2_prefactor_over_the_top_at_300_°C_per_s": "6.5e+12", "log10_rate_constant_per_s": {"rev-vdW-DF2": [7.1, 8.2, 8.9], "r²SCAN+rVV10": [9.8, 10.4, 10.8], "optB88-vdW": [7.4, 8.4, 9.1], "RPBE": [6.2, 7.4, 8.2], "range": [3.6, 3.0, 2.6], "range_without_RPBE": [2.7, 2.2, 1.9]}}, "from_the_gas": {"about": "Of an ideal gas that is trapped at every collision, and then either leaves or takes this step, on 15 sites a nm². It assumes a free way to where the path begins, which may be a ready hole in the layer, so the real chance may be orders of magnitude lower.", "collisions_per_site_and_s_at_10_Pa": [12000.0, 11000.0, 10000.0], "log10_chance_per_collision_if_the_way_in_is_free": {"rev-vdW-DF2": [-6.6, -6.2, -6.0], "r²SCAN+rVV10": [-4.4, -4.5, -4.5], "optB88-vdW": [-7.7, -7.2, -6.8], "RPBE": [-19.9, -17.2, -15.3], "range": [15.5, 12.7, 10.8], "range_without_RPBE": [3.3, 2.7, 2.3]}}}, "in_rev-vdW-DF2": {"apart": {"HCOOH*": "O to 1 Ru", "H*": "H to 3 Ru", "COOH*": "O to 1 Ru; C to 1 Ru"}, "along_the_path": {"before": {"eV_against_the_top_on_the_structures_mesh": -1.3, "parting_C2–H3_Å": 1.1, "bonded": "O to 1 Ru"}, "top": {"eV_against_the_top_on_the_structures_mesh": 0.0, "parting_C2–H3_Å": 1.42, "bonded": "O to 1 Ru; C to 1 Ru; H to 1 Ru"}, "after": {"eV_against_the_top_on_the_structures_mesh": -0.34, "parting_C2–H3_Å": 2.34, "bonded": "O to 1 Ru; C to 1 Ru; H to 2 Ru"}}, "at_the_top": {"bonds_to_the_slab_Å": {"O1–Ru(s)": [2.17], "C2–Ru(s)": [2.2], "H3–Ru(s)": [1.7]}, "own_bonds_Å": {"O1–C2": 1.25, "C2–O4": 1.28, "O4–H5": 1.02}, "bader_charge_e": 0.1, "bader_charges_e": {"O1": -1.01, "C2": 1.49, "H3": 0.02, "O4": -1.06, "H5": 0.66}, "work_function_eV": {"the_layer_alone": 7.5, "with_it": 7.45}, "wavenumbers_cm-1": "480i 134 197 253 294 332 606 703 749 872 1175 1369 1577 1738 2794", "to_the_nearest_spectators_Å": ["H5–F(l) 1.56", "H3–F(l) 2.25", "C2–F(l) 2.53"], "structure_Å": "O1 0.00 0.00 2.08; C2 -0.63 -1.08 2.07; H3 -0.08 -2.17 1.35; O4 -1.22 -1.60 3.08; H5 -1.65 -2.48 2.79; Ru(s) 0.36 0.64 0.05; Ru(s) -0.91 -1.64 -0.04; F(l) -2.01 -3.73 1.93; F(l) 2.07 -1.74 1.83; F(l) -2.42 0.68 1.83"}}, "doubts": ["The barrier to getting through the layer from the gas has no estimate here, and may be what limits this step."], "run_times": ["a search for a fragment's layers with the learned potential PET-MAD (88 atoms): 1,569 s on 16 vCPUs (AMD EPYC).", "anneals by molecular dynamics, and relaxations with a learned potential, and not DFT (76 atoms): 120 s on one shared H100.", "relaxations with a learned potential, and not DFT (76 atoms): 2 s on one shared H100.", "rev-vdW-DF2 relaxation of a slab in our DFT code, 4 runs (76 atoms): 44 to 110 s each on 16 vCPUs (AMD EPYC).", "rev-vdW-DF2 single point on a slab in our DFT code, with a search for lower electronic states, 4 runs (76 to 81 atoms): 115 to 710 s each on 16 vCPUs (AMD EPYC, Intel Xeon).", "a search for a fragment's poses with the learned potential PET-MAD (69 atoms): 489 s on 16 vCPUs (AMD EPYC).", "a search for a step's saddles with the learned potential PET-MAD, 2 runs (69 to 81 atoms): 1,290 to 1,520 s each on 16 vCPUs (AMD EPYC).", "a search for a fragment's poses among spectators with the learned potential PET-MAD (81 atoms): 557 s on 16 vCPUs (Intel Xeon).", "rev-vdW-DF2 search for a saddle and its ends in our DFT code, with the learned potential PET-MAD choosing the steps (81 atoms): 1,069 s on 16 vCPUs (AMD EPYC).", "r²SCAN+rVV10 single point on a slab in our DFT code, with a search for lower electronic states, 2 runs (76 to 81 atoms): 130 to 166 s each on 16 vCPUs (AMD EPYC).", "optB88-vdW single point on a slab in our DFT code, with a search for lower electronic states, 2 runs (76 to 81 atoms): 68 to 162 s each on 16 vCPUs (Intel Xeon).", "RPBE single point on a slab in our DFT code, with a search for lower electronic states, 2 runs (76 to 81 atoms): 51 to 165 s each on 16 vCPUs (AMD EPYC, Intel Xeon).", "rev-vdW-DF2 force constants of an adsorbate by finite differences in our DFT code (81 atoms): 754 s on 16 vCPUs (Intel Xeon)."]}